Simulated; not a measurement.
{"material": "amorphous Si₅₈La₁₆Ti₁₅B₁₁ oxide", "nominal_atomic_percent": {"B": 3.84, "La": 5.58, "O": 65.1, "Si": 20.24, "Ti": 5.24}, "how_its_cells_were_made": "The learned potential PET-MAD-S 1.6 cooled 6 melts of about 100 atoms (starting temperature 4000 to 4200 K) at 110 to 120 K/ps, with its pressure corrected to DFT's, to 45% of their starting temperature, and then to 300 K in a few ps. VASP, in r²SCAN+rVV10 without spin, then relaxed each glass's atoms and volume at 0 K. Springs kept the hot anions from pairing. So fast a quench leaves more disorder than a real glass has, and the composition may really crystallise or unmix.", "cell": "Number 6 of 6. One cell's values scatter about the glass's.", "atoms_in_the_cell": {"B": 4, "La": 4, "O": 64, "Si": 20, "Ti": 6}, "structure": {"method": "A learned potential's quench, last relaxed in r²SCAN+rVV10 by our DFT code.", "cubic_cell_side_angstrom": 10.975, "positions_angstrom": {"B": [[4.36, 7.4, 5.92], [0.64, 9.46, 3.86], [4.87, 4.95, 5.58], [6.77, 3.76, 4.48]], "La": [[7.42, 0.8, 5.85], [2.92, 0.61, 4.43], [0.39, 7.05, 2.02], [5.77, 5.19, 8.77]], "O": [[4.76, 6.98, 1.86], [3.98, 5.41, 10.89], [6.33, 3.11, 9.75], [0.79, 2.88, 1.07], [8.81, 7.26, 4.42], [2.34, 7.7, 0.28], [5.8, 1.62, 7.42], [8.02, 6.1, 10.43], [8.23, 1.37, 10.64], [6.12, 7.66, 8.71], [1.61, 3.25, 9.57], [3.2, 7.78, 6.56], [6.88, 9.9, 8.03], [7.27, 9.5, 4.68], [2.07, 3.07, 3.49], [4.12, 4.38, 2.34], [1.54, 7.14, 8.71], [1.52, 8.78, 3.19], [8.21, 2.83, 1.88], [10.35, 9.77, 3.36], [3.53, 5.88, 8.58], [1.62, 5.55, 6.74], [3.5, 1.93, 10.94], [6.33, 0.97, 1.4], [10.47, 3.67, 3.15], [0.93, 5.27, 10.94], [7.5, 5.18, 7.16], [6.44, 2.52, 4.64], [8.97, 0.35, 1.9], [0.91, 9.97, 5.17], [0.06, 7.83, 6.52], [7.33, 7.41, 1.74], [6.34, 5.06, 1.08], [8.75, 8.19, 8.95], [3.67, 4.78, 4.84], [10.02, 3.3, 10.11], [3.44, 10.14, 0.76], [5.12, 10.79, 4.91], [3.88, 2.87, 8.54], [8.13, 4.18, 4.16], [8.91, 5.32, 1.88], [5.04, 3.98, 6.65], [4.95, 8.14, 4.95], [9.84, 5.31, 5.97], [6.13, 4.95, 4.75], [2.2, 0.83, 8.84], [5.51, 0.25, 9.9], [7.71, 7.72, 6.56], [5.62, 9.29, 2.71], [1.84, 5.61, 2.96], [10.63, 0.83, 9.62], [10.15, 7.44, 0.14], [9.37, 9.65, 6.01], [10.06, 5.96, 8.77], [1.24, 9.82, 10.22], [5.86, 8.81, 0.16], [4.92, 6.23, 6.31], [0.42, 10.25, 7.7], [0.4, 1.16, 3.0], [9.18, 1.05, 4.44], [3.88, 1.15, 2.54], [3.67, 9.04, 9.37], [8.47, 1.78, 8.26], [3.4, 1.87, 6.13]], "Si": [[4.48, 2.53, 7.06], [2.68, 9.21, 10.67], [7.42, 8.37, 8.06], [8.42, 8.52, 5.29], [9.9, 0.37, 3.22], [7.86, 1.36, 1.28], [0.54, 3.7, 10.67], [2.82, 2.18, 9.52], [9.41, 1.87, 9.58], [8.94, 3.94, 2.76], [2.55, 6.62, 7.53], [0.88, 10.91, 9.09], [10.96, 9.42, 6.42], [5.66, 9.43, 4.31], [5.87, 8.14, 1.62], [9.35, 6.95, 9.84], [7.67, 5.99, 1.03], [0.72, 2.73, 2.67], [2.92, 4.54, 3.45], [4.76, 5.44, 1.33]], "Ti": [[4.47, 0.73, 0.99], [5.45, 9.43, 9.5], [8.09, 5.71, 5.65], [6.65, 1.57, 9.14], [2.38, 6.21, 10.17], [10.91, 6.12, 7.15]]}}, "density": {"method": "The volume that VASP's r²SCAN+rVV10 gave after the learned potential's quench.", "known_error": "It was 4% from the measured density (root mean square) in 45 oxide glasses and dense films.", "g_per_cm3": 3.1}, "thermal_conductivity": {"method": "Calculated by the harmonic theory of Allen and Feldman, in r²SCAN+rVV10 without spin, by our plane-wave PAW DFT code. That relaxed the cell's atoms again at its volume, to 0.003 eV/Å, and found its force constants by perturbation theory, at 500 eV and Γ. They were interpolated to 4×4×4 wavevectors, with the long-ranged forces of the Born charges. A mode's diffusivity sums its couplings to the others by the heat flux, and we gave that sum's delta function a Gaussian's standard deviation of 1.4 meV, which is four spacings of the lower half of the modes. The modes have Bose–Einstein statistics, and the structure is frozen at every temperature. Anharmonicity, the long free paths of sound waves, any electrons' heat and a film's interfaces are left out.", "known_error": "It usually reads low, and it failed its check on films. For about 55 bulk oxide glasses at room temperature, it gave a median 0.8 of the measured value, and 0.65 to 1.1 for eight in ten. About a quarter of those were measured as diffusivities, which we multiplied by our own heat capacities. For 19 oxide and nitride films the median was 0.8 too, but that range was 0.5 to 1.6, and it predicted the changes between one laboratory's films no better than assuming none. In–Zn and In–Ga–Zn oxides read 0.45 to 0.75, and no oxide of Hf or Zr could be checked. Other temperatures are nearly unchecked, and the cold values can be much lower still, as Si₃N₄'s was at 100 K.", "at_300_k_w_per_m_k": 0.71, "along_x_y_and_z_at_300_k_w_per_m_k": [0.865, 0.566, 0.697], "by_temperature_w_per_m_k": {"100 K": 0.367, "150 K": 0.499, "200 K": 0.591, "250 K": 0.658, "300 K": 0.71, "400 K": 0.782, "500 K": 0.829, "600 K": 0.86}}, "dielectric_response": {"method": "Perturbation theory in r²SCAN+rVV10 by our DFT code, on a shifted 2×2×2 mesh, with the ions' part from the harmonic modes at Γ. One soft mode can dominate that part in a cell.", "known_error": "These weren't themselves checked against measurements. In 356 oxide cells both constants were a median 2% above those of a method in VASP, whose static constant erred by about 25% against measured oxides. That one was 1.6 to 1.8 times too high for five of nine films with much La or Zr, and only 0.4 to 0.6 of the four highest measured constants, those of Nb₂O₅, SrTa₂O₆, LaLuO₃ and a bismuth borate.", "electronic_dielectric_constant": 2.84, "static_dielectric_constant": 8.2, "mean_born_charges_e": {"B": 2.29, "La": 4.16, "O": -1.84, "Si": 3.38, "Ti": 4.01}}, "run_times": ["r²SCAN+rVV10 relaxation, perturbation theory with a field and Allen–Feldman sums in our DFT code (98 atoms): 473 s on 16 vCPUs (AMD EPYC)."]}